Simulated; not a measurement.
{"formula": "Cs2SiTe4", "space_group": "C2/m", "property": "spin–orbit splittings at the band edges", "method": {"name": "r²SCAN with spin–orbit coupling", "program": "dft", "known_error": "In our tests on 11 semiconductors with no atom heavier than tellurium, r²SCAN's split-off energies were typically 5% under the measured ones (in Carrier and Wei, arXiv:cond-mat/0403409), while its gaps are usually too narrow, and its spin splittings have had only one test against measurement (Sakano et al., arXiv:1205.3005)."}, "notes": ["The bands, and so the gap, were made self-consistent with spin–orbit coupling, with no atom moved.", "The crystal has an inversion, which with time reversal keeps every level twofold, so no band's spins are split.", "Coordinates of k are in the reciprocal axes of the conventional cell.", "The remaining notes are on the crystal's structure and ground state.", "The gap in r²SCAN+rVV10 is typically 20 to 30% too narrow, by our tests."], "values": {"r²SCAN_gap_without_the_coupling_eV": 1.55, "r²SCAN_gap_with_the_coupling_eV": 1.47, "valence_top_at": "zone-boundary point k = (1, 0, 0)", "conduction_bottom_at": "zone-boundary point k = (1, 0, −0.5)", "valence_spin_splitting_meV": 0, "valence_spin_splitting_coefficient_α_eV_Å": 0, "conduction_spin_splitting_meV": 0, "conduction_spin_splitting_coefficient_α_eV_Å": 0}, "structure": {"cell": {"a": 16.35, "b": 8.122, "c": 10.694, "beta": 122.04}, "sites": [["Cs", "4i", 0.0942, 0, 0.3579], ["Cs", "4i", 0.3446, 0, 0.2178], ["Si", "4i", 0.341, 0, 0.7959], ["Te", "4i", 0.1803, 0, 0.7671], ["Te", "4i", 0.373, 0, 0.5971], ["Te", "8j", 0.0954, 0.2483, 0.0383]], "relaxed_in": "r²SCAN+rVV10", "starting_structure": "a calculated one from the Open Quantum Materials Database"}, "ground_state": {"method": "r²SCAN+rVV10", "program": "dft", "energy_above_hull_meV_per_atom": 0, "magnetic_order": "none"}, "notes_on_the_results": {"notes": ["Without the coupling, neither edge is a threefold level that lies clear of the other bands, so no split-off energy is given."]}, "run_times": {"this_property": ["r²SCAN single point (14 atoms, 18 k-points): 20 s on 4 vCPUs (Intel Xeon).", "r²SCAN single point (14 atoms, 72 k-points): 19 s on 16 vCPUs (Intel Xeon).", "r²SCAN single point with band energies (14 atoms, 18 k-points, bands at 47 k-points): 19 s on 16 vCPUs (Intel Xeon).", "r²SCAN single point with band energies (14 atoms, 18 k-points, bands at 15 k-points): 18 s on 4 vCPUs (Intel Xeon).", "r²SCAN+SOC single point with band energies (14 atoms, 18 k-points, with a search for the band edges over many further k-points): 26 s on 16 vCPUs (Intel Xeon).", "Together these used 20 vCPU-minutes."]}}